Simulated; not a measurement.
{"formula": "Sr2IrAl", "space_group": "R3m", "property": "one free layer's structure and bands, and the energy to peel it off the crystal", "method": {"name": "r²SCAN+rVV10", "program": "dft", "known_error": "In our tests its exfoliation energies lay within the wide scatter of measurements for three crystals and 35% under the one measurement for a fourth, and of gapless layers only graphene has been compared, whose work function it put 0.3 eV too low."}, "notes": ["The layer's values leave out spin–orbit coupling.", "The layer was relaxed with about 14 Å of vacuum between its images, keeping its symmetry, and wasn't tested for distortions or unstable vibrations. Its cell is converged to about 0.3% by its stress, with any steps made between relaxations in fixed cells.", "The space group and the ground state are the bulk crystal's, as are the sizes of the errors in the later notes, though their warnings about the method hold for the layer too."], "caution": "Some of these results are doubtful; see the notes after them.", "structure": {"free_layer": {"layer_group_in_its_standard_setting": "p-6m2", "cell": {"a": 4.324, "b": 4.324, "gamma": 120.0}, "columns": ["element", "x", "y", "height_Å"], "atoms": [["Sr", 0.0, 0.0, -2.044], ["Sr", 0.0, 0.0, 2.044], ["Ir", 0.3333, 0.6667, 0.0], ["Al", 0.6667, 0.3333, 0.0]], "relaxed_in": "r²SCAN+rVV10"}, "bulk_crystal": {"cell": {"a": 4.265, "c": 24.862}, "sites": [["Sr", "3a", 0, 0, 0], ["Sr", "3a", 0, 0, 0.1732], ["Ir", "3a", 0, 0, 0.4197], ["Al", "3a", 0, 0, 0.7533]], "relaxed_in": "r²SCAN+rVV10", "starting_structure": "a calculated one from the Alexandria database"}}, "values": {"exfoliation_energy_meV_per_Å2": 41.3, "exfoliation_energy_meV_per_atom": 163, "layer_band_gap_eV": 0.0, "layer_work_function_eV": 2.64, "layer_magnetic_order": "none", "layer_thickness_between_outermost_nuclei_Å": 4.09, "layer_strain_when_freed_percent": 1.4, "layer_spacing_in_the_crystal_Å": 8.29, "shortest_contact_between_layers_Å": 4.68}, "ground_state": {"method": "r²SCAN+rVV10", "program": "dft", "energy_above_hull_meV_per_atom": 58, "magnetic_order": "none"}, "notes_on_the_results": {"notes": ["Those differ slightly, which adds to the error of any difference between the runs, and can by itself fail a check.", "The shortest contact between the crystal's layers is Sr–Sr, which may be partly a chemical bond, unlike those in the van der Waals crystals of our tests."]}, "run_times": {"this_property": ["r²SCAN+rVV10 single point (4 atoms, 1,352 k-points): 48 s on 4 vCPUs (AMD EPYC).", "r²SCAN+rVV10 single point (4 atoms, 1,352 k-points): 24 s on 16 vCPUs (AMD EPYC).", "r²SCAN+rVV10 single point, 4 runs (4 atoms, 169 k-points, cell with vacuum): from 17 s to 86 s (spin-polarised) on 4 vCPUs (AMD EPYC), summing to 3.4 min.", "r²SCAN+rVV10 relaxation in a fixed cell, 3 runs (4 atoms, 169 k-points, cell with vacuum, 4 steps): 58 to 62 s each on 4 vCPUs (AMD EPYC), summing to 3.0 min.", "r²SCAN+rVV10 single point with band energies (4 atoms, 169 k-points, bands at 90 k-points, cell with vacuum): 36 s on 4 vCPUs (AMD EPYC).", "Together these used 37 vCPU-minutes."]}}